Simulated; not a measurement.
{"material": "amorphous La₄₁Si₄₀Zr₁₉ oxide", "nominal_atomic_percent": {"La": 14.67, "O": 64.22, "Si": 14.31, "Zr": 6.8}, "how_its_cells_were_made": "The learned potential PET-MAD-S 1.6 cooled 6 melts of about 100 atoms (starting temperature 3800 to 4400 K) at 84 to 97 K/ps, with its pressure corrected to DFT's, to 45% of their starting temperature, and then to 300 K in a few ps. VASP, in r²SCAN+rVV10 without spin, then relaxed each glass's atoms and volume at 0 K. Springs kept the hot anions from pairing. So fast a quench leaves more disorder than a real glass has, and the composition may really crystallise or unmix.", "cell": "Number 5 of 6. One cell's values scatter about the glass's.", "atoms_in_the_cell": {"La": 14, "O": 63, "Si": 14, "Zr": 7}, "structure": {"method": "A learned potential's quench, last relaxed in r²SCAN+rVV10 by our DFT code.", "cubic_cell_side_angstrom": 11.166, "positions_angstrom": {"La": [[0.62, 5.24, 3.89], [1.77, 1.35, 3.29], [2.54, 1.01, 10.56], [9.0, 0.32, 1.32], [6.41, 10.28, 4.0], [2.06, 2.6, 7.06], [7.35, 2.53, 9.79], [1.08, 6.5, 8.76], [2.72, 9.54, 5.92], [10.15, 0.08, 8.86], [4.61, 3.54, 4.73], [8.71, 7.87, 6.8], [5.62, 6.19, 7.45], [0.71, 8.68, 0.98]], "O": [[1.01, 10.22, 10.14], [7.42, 5.67, 1.15], [9.57, 4.01, 3.46], [4.8, 10.35, 6.82], [4.33, 1.82, 6.51], [1.61, 8.7, 7.95], [3.76, 7.4, 6.28], [5.24, 3.44, 10.91], [8.52, 0.66, 10.18], [2.74, 2.85, 0.92], [3.11, 5.8, 4.25], [2.02, 5.49, 1.67], [3.51, 4.83, 6.69], [10.52, 3.8, 5.81], [0.7, 3.39, 2.33], [3.67, 5.38, 9.75], [5.65, 4.06, 8.52], [4.42, 4.42, 2.38], [2.2, 3.06, 4.85], [7.89, 5.55, 7.14], [10.28, 6.3, 7.64], [6.73, 8.17, 5.12], [1.08, 10.81, 4.98], [1.74, 0.19, 7.94], [3.83, 10.15, 3.92], [6.23, 9.74, 10.76], [0.71, 4.32, 10.95], [4.89, 9.55, 1.69], [6.74, 8.46, 7.86], [9.51, 3.89, 9.57], [10.89, 10.54, 2.49], [9.61, 8.63, 4.57], [4.12, 1.72, 3.19], [2.45, 10.63, 1.6], [9.3, 0.07, 6.38], [10.64, 1.64, 4.21], [2.76, 8.17, 2.49], [10.77, 7.36, 10.4], [8.43, 11.12, 3.7], [8.2, 6.44, 3.89], [9.52, 8.98, 8.69], [3.51, 10.11, 9.38], [8.34, 2.72, 0.86], [3.28, 2.84, 9.16], [8.56, 2.21, 7.68], [8.12, 8.45, 2.27], [5.88, 0.64, 8.59], [6.72, 0.76, 6.09], [4.72, 7.67, 9.22], [5.95, 5.57, 5.06], [8.34, 2.43, 5.16], [4.8, 6.85, 0.53], [10.53, 7.08, 2.67], [4.73, 0.8, 0.3], [0.21, 1.9, 10.04], [9.76, 9.57, 0.07], [2.4, 7.5, 10.62], [1.32, 6.27, 6.01], [8.05, 7.62, 10.51], [5.74, 7.12, 2.92], [6.68, 0.19, 1.76], [0.5, 3.99, 8.37], [6.48, 3.11, 2.91]], "Si": [[4.43, 3.9, 9.57], [1.59, 4.01, 1.14], [9.79, 2.92, 4.64], [9.48, 8.34, 10.2], [1.97, 9.97, 8.85], [11.08, 3.46, 9.81], [3.42, 9.65, 2.44], [2.91, 6.1, 5.86], [5.62, 10.7, 0.75], [8.25, 1.32, 6.35], [5.35, 0.71, 7.06], [9.17, 7.68, 3.29], [6.61, 6.8, 4.27], [3.86, 6.92, 10.36]], "Zr": [[9.51, 4.52, 7.53], [8.01, 4.08, 2.17], [5.51, 9.6, 8.82], [4.94, 2.58, 1.64], [10.28, 10.65, 4.39], [3.83, 6.27, 2.38], [6.85, 7.48, 0.9]]}}, "density": {"method": "The volume that VASP's r²SCAN+rVV10 gave after the learned potential's quench.", "known_error": "It was 4% from the measured density (root mean square) in 45 oxide glasses and dense films.", "g_per_cm3": 4.75}, "thermal_conductivity": {"method": "Calculated by the harmonic theory of Allen and Feldman, in r²SCAN+rVV10 without spin, by our plane-wave PAW DFT code. That relaxed the cell's atoms again at its volume, to 0.003 eV/Å, and found its force constants by perturbation theory, at 500 eV and Γ. They were interpolated to 4×4×4 wavevectors, with the long-ranged forces of the Born charges. A mode's diffusivity sums its couplings to the others by the heat flux, and we gave that sum's delta function a Gaussian's standard deviation of 1.1 meV, which is four spacings of the lower half of the modes. The modes have Bose–Einstein statistics, and the structure is frozen at every temperature. Anharmonicity, the long free paths of sound waves, any electrons' heat and a film's interfaces are left out.", "known_error": "It usually reads low, and it failed its check on films. For about 55 bulk oxide glasses at room temperature, it gave a median 0.8 of the measured value, and 0.65 to 1.1 for eight in ten. About a quarter of those were measured as diffusivities, which we multiplied by our own heat capacities. For 19 oxide and nitride films the median was 0.8 too, but that range was 0.5 to 1.6, and it predicted the changes between one laboratory's films no better than assuming none. In–Zn and In–Ga–Zn oxides read 0.45 to 0.75, and no oxide of Hf or Zr could be checked. Other temperatures are nearly unchecked, and the cold values can be much lower still, as Si₃N₄'s was at 100 K.", "at_300_k_w_per_m_k": 0.641, "along_x_y_and_z_at_300_k_w_per_m_k": [0.645, 0.624, 0.655], "by_temperature_w_per_m_k": {"100 K": 0.362, "150 K": 0.476, "200 K": 0.551, "250 K": 0.603, "300 K": 0.641, "400 K": 0.69, "500 K": 0.719, "600 K": 0.737}}, "dielectric_response": {"method": "Perturbation theory in r²SCAN+rVV10 by our DFT code, on a shifted 2×2×2 mesh, with the ions' part from the harmonic modes at Γ. One soft mode can dominate that part in a cell.", "known_error": "These weren't themselves checked against measurements. In 356 oxide cells both constants were a median 2% above those of a method in VASP, whose static constant erred by about 25% against measured oxides. That one was 1.6 to 1.8 times too high for five of nine films with much La or Zr, and only 0.4 to 0.6 of the four highest measured constants, those of Nb₂O₅, SrTa₂O₆, LaLuO₃ and a bismuth borate.", "electronic_dielectric_constant": 3.49, "static_dielectric_constant": 14.7, "mean_born_charges_e": {"La": 4.12, "O": -2.17, "Si": 3.22, "Zr": 4.83}}, "run_times": ["r²SCAN+rVV10 relaxation, perturbation theory with a field and Allen–Feldman sums in our DFT code (98 atoms): 653 s on 16 vCPUs (AMD EPYC)."]}